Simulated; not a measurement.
{"formula": "K2Ge3Cl8", "space_group": "C2/m", "property": "Bader charges", "method": {"name": "r²SCAN+rVV10, with Bader's analysis of the density", "program": "our DFT code", "known_error": "In our tests on over 100 crystals, our DFT code's and VASP's mean charges of an element differed by 0.01 e in the median, and by about 0.3 e at most, in perchlorates, where our DFT code's match a calculation with all the electrons."}, "notes": ["Sites are numbered by element in the order of the structure's list, and are given only where an element's atoms differ by 0.05 e or more.", "A Bader charge is not an oxidation state: in a salt it's usually smaller, and in an alloy it also counts how the atoms share the space.", "Our own script averages the atoms' charges, and gives any maximum of the density on a bond between two like atoms of a non-metal or metalloid to those atoms.", "The remaining notes are on the crystal's structure and ground state.", "The gap of a halide in r²SCAN+rVV10 is typically 25 to 35% too narrow, by our tests."], "structure": {"cell": {"a": 14.886, "b": 7.66, "c": 6.876, "beta": 107.78}, "sites": [["K", "4i", 0.262, 0, 0.8218], ["Ge", "2a", 0, 0, 0], ["Ge", "4h", 0, 0.2567, 0.5], ["Cl", "4i", 0.1172, 0, 0.3836], ["Cl", "4i", 0.3957, 0, 0.5557], ["Cl", "8j", 0.1043, 0.2414, 0.8891]], "relaxed_in": "r²SCAN+rVV10", "starting_structure": "a calculated one from the Alexandria database"}, "values": {"mean_charges_e": {"K": 0.87, "Ge": 1.19, "Cl": -0.66}, "charges_of_unlike_sites_e": {"Cl1": -0.67, "Cl2": -0.62, "Cl3": -0.68}, "mean_basin_volumes_Å3": {"K": 21.3, "Ge": 16.6, "Cl": 32.8}}, "ground_state": {"method": "r²SCAN+rVV10", "program": "our DFT code", "energy_above_hull_meV_per_atom": 81, "magnetic_order": "none"}, "notes_on_the_results": {"notes": ["The basins leave out 5% of the cell, where the density is under 0.001 electrons per bohr³."]}, "run_times": {"this_property": ["Our DFT code, r²SCAN+rVV10 single point with Bader charges (13 atoms, 120 k-points): 18 s on 16 vCPUs (Intel Xeon)."]}}